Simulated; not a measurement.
{"formula": "Y4Rh3", "space_group": "I-43d", "property": "relaxed structure and formation energy", "method": {"name": "r²SCAN", "program": "dft", "known_error": "On alloys and other crystals with few anions or none in our tests, it missed measured formation enthalpies by 0.05 eV per atom and volumes by 1.5% on average. Its competing phases and elements may have used any of our builds. Put on one zero, their energies agreed within 0.13 meV per atom in nine of ten, but about one magnetic run in fifty ended in another state."}, "notes": ["A learned potential took the relaxation's first steps, and DFT finished it. No distortion of lower symmetry was looked for, except any that an order of spins or orbitals brings, so the crystal may be unstable against one.", "The hull is built from a list of measured and predicted phases of these elements, in the same method. Most of those were relaxed by a learned potential and then loosely by DFT, which in a few left the potential's cell as it was.", "In our tests the cohesive energies of 22 transition metals missed by 0.4 eV per atom on average, and a compound carries its elements' errors in proportion.", "The states at the Fermi level are averaged over about 0.1 eV.", "The formation energy is relative to hcp Y (ferromagnetic in r²SCAN, unlike the real metal; the moments lower that metal by about 40 meV per Y atom) and fcc Rh."], "caution": "Some of these results are doubtful; see the notes after them.", "values": {"formation_energy_eV_per_atom": -0.746, "energy_above_hull_meV_per_atom": 49, "cohesive_energy_eV_per_atom": 5.43, "band_gap_eV": 0.0, "states_at_fermi_level_per_eV_per_atom": 0.59, "unenhanced_sommerfeld_coefficient_mJ_per_K2_per_mol_of_atoms": 1.39, "density_g_per_cm3": 7.01, "volume_Å3_per_atom": 22.47, "magnetic_order": "none", "dimensions_of_bonding": 3, "is_polar": false, "nearest_neighbours_Å": {"Y–Rh": 2.77}, "neighbours": {"Y": "6 Rh (3 at 2.77 and 3 at 3.19 Å) and 3 Y at 3.41 Å", "Rh": "8 Y (4 at 2.77 and 4 at 3.19 Å)"}, "lowest_mixture_of_other_formulas": [{"formula": "Y5Rh3", "space_group": "P4/ncc", "share_of_atoms": 0.571, "formation_energy_eV_per_atom": -0.737, "structure_is_by_analogy": true}, {"formula": "YRh", "space_group": "Pm-3m", "share_of_atoms": 0.429, "formation_energy_eV_per_atom": -0.874, "structure_is_from": "the Materials Project"}], "energy_above_that_mixture_meV_per_atom": 49}, "structure": {"cell": {"a": 8.569}, "sites": [["Y", "16c", 0.0607, 0.0607, 0.0607], ["Rh", "12a", 0.375, 0, 0.25]], "relaxed_in": "r²SCAN", "before_relaxation": {"source": "a guess, made by putting other elements into another crystal's structure, and relaxing or resizing it with learned potentials", "space_group": "I-43d", "cell": {"a": 8.567}, "sites": [["Y", "16c", 0.0638, 0.0638, 0.0638], ["Rh", "12a", 0.375, 0, 0.25]]}}, "notes_on_the_results": {"notes": ["Another structure of this formula, one from Alexandria in space group R-3m, lies 37 meV per atom below the crystal. That structure has a formation energy of −0.783 eV per atom and 22.5 Å³ per atom, and is listed with 7 atoms in its primitive cell. On its own mesh of k-points, that structure's gap is zero in r²SCAN.", "The relaxed crystal is itself among the listed phases, one built by analogy with a form of La₄Rh₃.", "No lower state came from starting with parallel spins."]}, "run_times": {"relaxation_and_ground_state": ["The learned potential PET-MAD, first guess at the structure, which DFT may not use (14 atoms): 8 s on 4 vCPUs (AMD EPYC).", "r²SCAN single point, 5 runs (14 atoms): from 14 s (5×5×5 k-mesh, light settings) to 38 s (5×5×5 k-mesh, spin-polarised, light settings) on 4 vCPUs (Intel Xeon), summing to 2.1 min.", "r²SCAN relaxation (14 atoms, 5×5×5 k-mesh, 5 steps): 5 s on 16 vCPUs (AMD EPYC).", "r²SCAN single point with band energies (14 atoms, 6×6×6 k-mesh, bands at 47 k-points): 13 s on 16 vCPUs (Intel Xeon).", "Together these used 14 vCPU-minutes."]}}